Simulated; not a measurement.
{"formula": "Ca5Mg19Si12", "space_group": "P-62m", "property": "relaxed structure and formation energy", "method": {"name": "r²SCAN", "program": "dft", "known_error": "On alloys and other crystals with few anions or none in our tests, it missed measured formation enthalpies by 0.05 eV per atom and volumes by 1.5% on average. Its competing phases and elements may have used any of our builds. Put on one zero, their energies agreed within 0.13 meV per atom in nine of ten, but about one magnetic run in fifty ended in another state."}, "notes": ["A learned potential took the relaxation's first steps, and DFT finished it. No distortion of lower symmetry was looked for, except any that an order of spins or orbitals brings, so the crystal may be unstable against one.", "The hull is built from a list of measured and predicted phases of these elements, in the same method. Most of those were relaxed by a learned potential and then loosely by DFT, which in a few left the potential's cell as it was.", "The states at the Fermi level are averaged over about 0.1 eV.", "A label such as Ca1 counts that element's sites, in the structure's order.", "The formation energy is relative to fcc Ca, hcp Mg and diamond Si.", "Our list of phases has no other structure of this formula, so none was compared."], "values": {"formation_energy_eV_per_atom": -0.29, "energy_above_hull_meV_per_atom": 39, "cohesive_energy_eV_per_atom": 3.04, "band_gap_eV": 0.0, "states_at_fermi_level_per_eV_per_atom": 0.09, "unenhanced_sommerfeld_coefficient_mJ_per_K2_per_mol_of_atoms": 0.22, "density_g_per_cm3": 2.16, "volume_Å3_per_atom": 21.32, "magnetic_order": "none", "dimensions_of_bonding": 3, "is_polar": false, "nearest_neighbours_Å": {"Mg–Si": 2.51, "Ca–Si": 3.29}, "neighbours": {"Ca1": "6 Si at 3.29 Å and 9 Mg (6 at 3.57 and 3 at 3.64 Å)", "Ca2": "6 Si (2 at 3.32 and 4 at 3.34 Å) and 10 Mg at 3.39 to 3.71 Å", "Mg1": "3 Si at 2.51 Å and 6 Ca at 3.39 Å", "Mg2": "5 Si (1 at 2.77 and 4 at 3.08 Å) and 8 Mg (2 at 3.18, 2 at 3.20 and 4 at 3.28 Å)", "Mg3": "4 Si (2 at 2.66 and 2 at 2.70 Å), 6 Mg (4 at 3.06 and 2 at 3.20 Å) and 2 Ca at 3.58 Å", "Mg4 and Mg5": "4 Si at 2.66 to 2.78 Å, 5 Mg at 3.06 to 3.28 Å and 3 Ca at 3.54 to 3.71 Å", "Si1": "7 Mg (3 at 2.77 and 4 at 2.78 Å) and 2 Ca at 3.32 Å", "Si2": "5 Mg (1 at 2.51, 2 at 2.66 and 2 at 2.72 Å) and 4 Ca at 3.34 Å", "Si3": "7 Mg (5 at 2.66 to 2.72 and 2 at 3.08 Å) and 2 Ca at 3.29 Å"}, "lowest_mixture_of_other_formulas": [{"formula": "Mg2Si", "space_group": "Fm-3m", "share_of_atoms": 0.583, "formation_energy_eV_per_atom": -0.204, "structure_is_from": "the Materials Project"}, {"formula": "CaMgSi", "space_group": "Pnma", "share_of_atoms": 0.417, "formation_energy_eV_per_atom": -0.503, "structure_is_from": "the Materials Project"}], "energy_above_that_mixture_meV_per_atom": 39}, "structure": {"cell": {"a": 14.374, "c": 4.29}, "sites": [["Ca", "2c", "1/3", "2/3", 0], ["Ca", "3g", 0.1825, 0, 0.5], ["Mg", "1a", 0, 0, 0], ["Mg", "3f", 0.5514, 0, 0], ["Mg", "3g", 0.7164, 0, 0.5], ["Mg", "6j", 0.175, 0.8001, 0], ["Mg", "6k", 0.1252, 0.4793, 0.5], ["Si", "3f", 0.359, 0, 0], ["Si", "3f", 0.8257, 0, 0], ["Si", "6k", 0.1687, 0.6824, 0.5]], "relaxed_in": "r²SCAN", "before_relaxation": {"source": "a calculated one from the Open Quantum Materials Database", "space_group": "P-62m", "cell": {"a": 14.424, "c": 4.283}, "sites": [["Ca", "2c", "1/3", "2/3", 0], ["Ca", "3g", 0.1818, 0, 0.5], ["Mg", "1a", 0, 0, 0], ["Mg", "3f", 0.5511, 0, 0], ["Mg", "3g", 0.7158, 0, 0.5], ["Mg", "6j", 0.1751, 0.8004, 0], ["Mg", "6k", 0.1254, 0.4793, 0.5], ["Si", "3f", 0.3582, 0, 0], ["Si", "3f", 0.8257, 0, 0], ["Si", "6k", 0.1689, 0.6819, 0.5]]}}, "notes_on_the_results": {"notes": ["No moments survive from a start with parallel spins.", "It has no gap, as the valence and conduction bands overlap, by at least 0.24 eV."]}, "run_times": {"relaxation_and_ground_state": ["The learned potential PET-MAD, first guess at the structure, which DFT may not use (36 atoms): 18 s on 4 vCPUs (AMD EPYC).", "r²SCAN single point, 4 runs (36 atoms): from 8 s (72 k-points, light settings) to 42 s (72 k-points, spin-polarised, light settings) on 16 vCPUs, summing to 81 s.", "r²SCAN relaxation (36 atoms, 81 k-points, 4 steps): 18 s on 16 vCPUs (AMD EPYC).", "r²SCAN single point with band energies, 3 runs (36 atoms, 81 k-points): from 57 s (bands at 21 k-points) to 1.9 min (bands at 126 k-points) on 16 vCPUs (Intel Xeon), summing to 4.3 min.", "Together these used 97 vCPU-minutes."]}}